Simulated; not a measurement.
{"formula": "Sc2Mo3Ge4", "space_group": "Pnma", "property": "plasma frequency and Fermi velocity", "method": {"name": "r²SCAN", "program": "The DFT code and BoltzTraP2 26.3.1", "known_error": "In our tests on 28 metals, its plasma frequencies missed the measured ones by 13% in the median and were mostly too high, most of all in the magnets Fe and FeSn, at 1.7 and 2.6 times the measured."}, "notes": ["BoltzTraP2 interpolated the bands from 452 irreducible k-points. The sums over the Fermi surface are at 300 K, without spin–orbit coupling. The plasma frequency is Drude's, unscreened. All electrons are taken to have one mean free path λ, which isn't calculated. Correlations that make electrons heavier are left out."], "values": {"plasma_frequency_eV": 1.33, "rms_fermi_velocity_1e5_m_per_s": 1.85, "resistivity_times_mean_free_path_1e-16_ohm_m2": 55.5, "lowest_plasma_frequency_eV": 0.93, "highest_plasma_frequency_eV": 1.66, "resistivity_times_mean_free_path_along_best_axis_1e-16_ohm_m2": 38.0, "resistivity_times_mean_free_path_along_worst_axis_1e-16_ohm_m2": 97.3}, "structure": {"cell": {"a": 6.688, "b": 12.852, "c": 6.897}, "sites": [["Sc", "8d", 0.0105, 0.0905, 0.1734], ["Mo", "4c", 0.1634, 0.25, 0.5029], ["Mo", "8d", 0.1702, 0.6256, 0.343], ["Ge", "4c", 0.0292, 0.25, 0.8779], ["Ge", "4c", 0.3072, 0.25, 0.1524], ["Ge", "8d", 0.1757, 0.0456, 0.5418]], "relaxed_in": "r²SCAN", "starting_structure": "a calculated one from the Materials Project"}, "ground_state": {"method": "r²SCAN", "program": "dft", "energy_above_hull_meV_per_atom": 0, "magnetic_order": "none"}, "notes_on_the_results": {"notes": ["The plasma frequency is 1.66 eV along b, 1.28 along a and 0.93 along c, with a root mean square of 1.33. On their own k-mesh, these sums have 0.32 states per eV and atom at the Fermi level.", "The resistivity times λ is 38.0 × 10⁻¹⁶ Ω m² along b, 57.3 along a and 97.3 along c, with a harmonic mean of 55.5."]}, "run_times": {"this_property": ["r²SCAN single point with band energies, 7 runs (36 atoms, 72 k-points): from 30 s (bands at 36 k-points) to 3.3 min (bands at 320 k-points) on 16 vCPUs (AMD EPYC), summing to 15 min.", "BoltzTraP2, band interpolation and Boltzmann transport, 4 runs (36 atoms): from 2 s (11 bands, 36 irreducible k-points) to 3 s (12 bands, 452 irreducible k-points) on 4 vCPUs (Intel Xeon), summing to 10 s.", "Together these used 3.9 vCPU-hours."]}}